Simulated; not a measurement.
{"property": "migration barrier, by several methods", "host": "GeO2", "host_structure": "rutile", "defect": "interstitial F", "charge": 1, "unpaired_electrons": 0, "definition": "The highest point of the lowest path that was found on which the guest can travel without end in at least one direction, counted from the defect's lowest form (a form is a relaxed local minimum), at a fixed charge and spin. As for diffusion in equilibrium, the path needn't pass through that form, though a guest that starts there has to get out of it first. The guest may take a host atom's site while that atom stays beside it (within 3.3 Å for the lowest form, unless the path has a lower one, and about 4.7 Å on the way, or 0.3 Å more in the larger cell). It leaves out the energy to form the defect, and any trapping at others. That path is r²SCAN's, for travel along [1 -1 0]. A rough first look in r²SCAN tried the charges +1 and −1. This one was taken as the lowest of those over part of the gap. It needn't be the stable one at a given Fermi level.", "in_every_method": "The structures are r²SCAN's, in fixed supercells on the host's r²SCAN lattice, and the other methods' values are at those. A method shares the doubts of those that it builds on. There is no zero-point, thermal or spin–orbit term, and the two functionals have no added dispersion term. The values are for supercells with no spin polarisation, and a state with opposite moments on two parts of the defect can be lower. A charged cell has a uniform background, and no correction, which would nearly cancel in a barrier.", "check_against_measurements": "The only measured barriers of interstitials in oxides were of H, Li and He in TiO₂, SnO₂ and In₂O₃. The methods agreed far better with each other than with those. The search can miss a lower form or path, which no later method would mend, and a measured barrier can include trapping or be along a harder direction.", "methods": [{"method": "r²SCAN", "program": "dft", "how": "Plane-wave PAW DFT, on the host's r²SCAN lattice, with the supercell fixed and all atoms free. Forms were relaxed from many starts and joined by climbing-image elastic bands, in r²SCAN at 420 eV, in 96 sites with one mean-value k-point. The search then went on from its low forms and hops in 288 sites with one mean-value k-point. In all it took 129 relaxations and 117 bands in r²SCAN. r²SCAN's barrier is from single points on the deciding structures, at 520 eV with 2×2×2 k-points. Those runs were made earlier, and aren't among the times below.", "known_error": "It missed 5 measured barriers in oxides by 0.42 eV on average (at worst 1.16 too low).", "barrier_eV": 1.63}, {"method": "HSE06", "program": "dft", "how": "r²SCAN's value, plus the change from r²SCAN to HSE06 in self-consistent single points, in 96 sites at 520 eV with one mean-value k-point.", "known_error": "It missed 5 measured barriers in oxides by 0.44 eV on average (at worst 1.17 too low).", "barrier_eV": 1.92}, {"method": "RPA+ on r²SCAN's orbitals", "program": "dft", "how": "r²SCAN's value, plus the change from r²SCAN to exact exchange with random-phase correlation and a local short-range correction, evaluated once on r²SCAN's orbitals. That is for the whole cell of 96 sites at 500 eV, without the cores' correlation, at the one k-point (½, ½, 0).", "known_error": "It missed 5 measured barriers in oxides by 0.47 eV on average (at worst 1.16 too low). Another k-point moved its change by up to 0.24 eV in a test with a small gap, and by 0.03 or less in four others.", "barrier_eV": 1.73, "each_run_with_its_scf": ["28.6 minutes on 32 vCPUs, with 27 GiB", "26.4 minutes on 32 vCPUs, with 27 GiB"]}, {"method": "RPA+ on HSE06's orbitals", "program": "dft", "how": "HSE06's value, plus the change from HSE06 to exact exchange with random-phase correlation and a local short-range correction, evaluated once on HSE06's orbitals. That is for the whole cell of 96 sites at 500 eV, without the cores' correlation, at the one k-point (½, ½, 0).", "known_error": "It missed 5 measured barriers in oxides by 0.47 eV on average (at worst 1.16 too low). Other k-points moved its change by up to 0.05 eV in five hops in Si and Ge.", "barrier_eV": 1.77, "each_run_with_its_scf": ["45.1 minutes on 32 vCPUs, with 39 GiB", "37.2 minutes on 32 vCPUs, with 39 GiB"]}, {"method": "CCSD(T) embedded in RPA+", "program": "dft", "how": "The value in RPA+ on HSE06's orbitals, plus the change when coupled cluster with singles, doubles and perturbative triples replaces it for 60 electrons on and around 1 F, 3 O and 3 Ge, in the same cell and at the same k-point. It keeps about 8 to 11 virtual natural orbitals for each occupied one, with an MP2 correction for more. The rest of the crystal stays in RPA+.", "known_error": "It missed 5 measured barriers in oxides by 0.46 eV on average (at worst 1.13 too low). A larger region or more virtual orbitals moved it by up to 0.03 eV in five simple closed-shell hops.", "barrier_eV": 1.85, "each_run_with_its_scf_and_rpa": ["72.8 minutes on 32 vCPUs, with 39 GiB", "76.9 minutes on 32 vCPUs, with 39 GiB"]}], "warnings_in_those_runs": {"correlation_precision": "With these settings, the correlated method runs partly below double precision."}, "structures": {"about": "r²SCAN's places in the smaller cell, in Å, of the atoms near the change, at the minimum and then at the saddle, where like atoms are paired by nearness. The saddle needn't lie beside the minimum, so the arrows needn't show a single hop, and an atom's periodic image may be nearer to the guest than the place that is shown. A star marks CCSD(T)'s region.", "unit_cell_ang": [[4.41, 0.0, 0.0], [0.0, 4.41, 0.0], [0.0, 0.0, 2.87]], "supercell_ang": [[0.0, 8.821, 5.74], [8.821, 0.0, -5.74], [0.0, 8.821, -5.74]], "atoms": ["F* 0.00 0.00 0.00 → 0.45 -0.12 0.08", "O* -1.54 0.76 -1.37 → -0.85 0.46 -0.51", "O* -2.91 0.62 -1.63 → -2.60 0.63 -1.63", "Ge* -1.07 -0.91 -1.75 → -1.29 -0.82 -1.76", "Ge* -1.25 -0.73 1.27 → -1.36 -0.78 1.30", "Ge* 1.15 1.63 -0.20 → 1.23 1.71 -0.21", "O* 1.94 0.74 1.23 → 2.06 0.82 1.26", "O 0.13 -2.08 1.25 → 0.07 -2.08 1.24", "O -0.18 0.03 -3.18 → -0.36 0.15 -3.10", "O 2.36 -1.54 -0.19 → 2.36 -1.53 -0.19", "O -1.98 -1.53 -0.23 → -2.05 -1.59 -0.21", "O 0.21 2.39 -1.62 → 0.23 2.43 -1.63", "O 1.88 0.66 -1.62 → 1.91 0.72 -1.64", "O -2.54 0.68 1.19 → -2.59 0.63 1.24", "Ge -3.54 1.61 -0.16 → -3.44 1.53 -0.20", "O -2.12 2.89 -0.21 → -2.05 2.85 -0.21", "O 0.22 -2.09 -1.64 → 0.13 -2.02 -1.64", "O 0.14 2.35 1.19 → 0.18 2.34 1.18", "O -0.34 0.16 2.65 → -0.35 0.14 2.61", "O -2.07 2.85 -3.06 → -2.03 2.85 -3.06", "Ge -3.50 1.60 -3.13 → -3.41 1.54 -3.08", "Ge 1.04 -2.92 -0.17 → 1.00 -2.90 -0.20", "O -2.06 -1.53 -3.11 → -2.09 -1.58 -3.15", "Ge -1.21 3.71 -1.63 → -1.19 3.73 -1.64", "Ge 3.22 -0.68 1.23 → 3.26 -0.67 1.23", "Ge 1.01 1.53 2.65 → 1.03 1.52 2.65", "Ge 1.02 1.50 -3.08 → 1.00 1.52 -3.08", "O -4.33 2.45 -1.65 → -4.27 2.39 -1.64", "O -2.55 0.69 -4.50 → -2.54 0.68 -4.52"]}, "run_times": ["r²SCAN single point, in the DFT code, 2 runs (97 atoms): 11 to 12 s each on 16 vCPUs (AMD EPYC).", "HSE06 single point, in the DFT code, 2 runs (97 atoms): 47 to 50 s each on 16 vCPUs (AMD EPYC).", "RPA+ single point on r²SCAN's orbitals, in the DFT code, 2 runs (97 atoms): 1,588 to 1,717 s each on 32 vCPUs (AMD EPYC).", "RPA+ single point on HSE06's orbitals, in the DFT code, 2 runs (97 atoms): 2,232 to 2,711 s each on 32 vCPUs (AMD EPYC).", "CCSD(T) within RPA+ single point on HSE06's orbitals, in the DFT code, 2 runs (97 atoms): 4,372 to 4,614 s each on 32 vCPUs (AMD EPYC)."]}